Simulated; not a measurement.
{"formula": "Cd4ZnSe5", "space_group": "R3m", "property": "point defect", "of": {"defect": "Se on Cd's site", "site": ["Cd", "3a", 0, 0, 0.4018]}, "method": {"name": "HSE06 supercell at one k-point, with the atoms held where r²SCAN+rVV10 left them after a search in PBEsol, and corrected for its size", "program": "VASP 6.6.1, with our DFT code for the band gap and the permittivities, and pydefect 0.10.1 for the correction"}, "notes": ["Charges from +4 to −2 were calculated, in a supercell of 70 atoms whose images lie 11.2 Å apart. There, at one mean-value k-point, away from Γ, VASP relaxed 31 defect structures with PBEsol, and then, with r²SCAN+rVV10, the best at each charge that the defect held. A relaxation stops, often at its first step in the second functional, once it is predicted to gain under 4 meV more in the first or 8 meV in the second, and that gain is counted. One that runs out of steps may have up to 50 meV left. The size correction (after Kumagai and Oba) uses a static permittivity of 9.7 to 10.1 by axis. Of three sites it is on the one that is lowest at a charge of +4, by 0.05 and 0.18 eV in PBEsol. Its other charges were started only there, and on another site its levels may differ. Of the four sites that Cd has, only three were calculated.", "Only the nearest neighbours are listed, so longer bonds may be left out."], "caution": "Some of these results are doubtful; see the notes after them.", "structure": {"cell": {"a": 4.24, "c": 52.336}, "sites": [["Cd", "3a", 0, 0, 0], ["Cd", "3a", 0, 0, 0.1965], ["Cd", "3a", 0, 0, 0.4018], ["Cd", "3a", 0, 0, 0.5983], ["Zn", "3a", 0, 0, 0.7986], ["Se", "3a", 0, 0, 0.0503], ["Se", "3a", 0, 0, 0.2468], ["Se", "3a", 0, 0, 0.4523], ["Se", "3a", 0, 0, 0.6485], ["Se", "3a", 0, 0, 0.8452]], "relaxed_in": "r²SCAN+rVV10", "starting_structure": "a calculated one from the Alexandria database"}, "values": {"host_band_gap_eV": 1.57, "stable_charges": [2, 1, 0, -2], "further_charges_may_be_stable": true, "transition_levels": [{"charges": "+2/+1", "above_valence_band_eV": 0.16, "below_conduction_band_eV": 1.41}, {"charges": "+1/0", "above_valence_band_eV": 0.43, "below_conduction_band_eV": 1.13}, {"charges": "0/-2", "above_valence_band_eV": 1.49, "below_conduction_band_eV": 0.07}]}, "ground_state": {"method": "r²SCAN+rVV10", "program": "our DFT code", "energy_above_hull_meV_per_atom": 18, "magnetic_order": "none"}, "notes_on_the_results": {"notes": ["VASP then ran HSE06 on five of the defect's structures and on the perfect cell, with the atoms held. Those are the states that were stable in r²SCAN or might become so, and the hybrid hasn't tested any other charge. The valence-band top is the perfect cell's highest level, moved by r²SCAN's step from its k-point to the true top, and the gap of 1.6 eV is HSE06's by our DFT code.", "As the Fermi level rises through the gap, the defect's charge goes from +2 to +1, then 0, then −2. (+2/+1) lies 0.16 eV above the valence-band top and 1.41 eV below the conduction-band bottom. (+1/0) lies 0.43 eV above the valence-band top and 1.13 eV below the conduction-band bottom. (0/−2) lies 1.49 eV above the valence-band top and 0.07 eV below the conduction-band bottom. It takes more than one electron at once, but there the charge −1 lies 0.03 eV higher, so near that a negative U isn't shown.", "Counting from the valence-band top, the study from r²SCAN+rVV10's energies, in the same gap, has (+2/+1) at 0.13 eV; (+1/0) at 0.45 eV; (0/−1) at 1.30 eV; (−1/−2) at 1.39 eV.", "At a charge of +2, it has 4 Se at 2.54 to 2.66 Å, where Cd had 4 Se at 2.63 Å. At a charge of +1, with one unpaired electron and 81% of the atoms' spin on two Se, it has 4 Se at 2.54 to 3.04 Å, where Cd had 4 Se at 2.63 Å, and lies 0.5 Å off the site. At a charge of 0, it has 3 Se at 2.57 Å, where Cd had 4 Se at 2.63 Å (of which 1 Se is now 3.56 Å away), and lies 1.0 Å off the site. At a charge of −2, it has 1 Se at 2.34 Å and 1 Zn at 2.39 Å, where Cd had 4 Se at 2.63 Å (of which 3 Se are now 3.10 to 3.73 Å away), and lies 1.8 Å off the site, and one Se atom has moved 1.0 Å away from the defect's site.", "That near the valence-band top, and at so high a charge, (+2/+1) may not lie in the gap at all, given the error of the correction for the cell's size. That near the conduction-band bottom, and at so high a charge, (0/−2) may not lie in the gap at all, given the error of the correction for the cell's size.", "The remaining notes are on the crystal's structure and ground state.", "At its size, the gap in r²SCAN+rVV10 is typically 20 to 40% too narrow, by our tests, and can be under half the real one."], "on_the_method": {"known_error": "This sort of defect wasn't checked systematically, but donors' levels deeper than 0.1 eV were 0.3 eV from measured ones on average, and anion vacancies' 0.5 eV."}}, "run_times": {"this_property": ["Our DFT code, r²SCAN single point, 2 runs (10 atoms): 15 s (49 k-points) and 31 s (169 k-points) on 4 vCPUs (AMD EPYC).", "Our DFT code, r²SCAN single point with band energies, 2 runs (10 atoms, 49 k-points): 15 s (bands at 3 k-points) and 25 s (bands at 28 k-points) on 4 vCPUs (AMD EPYC).", "Our DFT code, HSE06 single point (10 atoms, 64 k-points): 83 s on 16 vCPUs (Intel Xeon).", "Our DFT code, r²SCAN single point with band energies (10 atoms, 100 k-points, bands at 4 k-points): 15 s on 4 vCPUs (Intel Xeon 6975P-C).", "Our DFT code, r²SCAN DFPT Γ-point phonons, permittivity and Born charges with their ground state (10 atoms, 100 k-points, 200-point k-mesh for the density and further k-points of its own for the field's response): 6.9 min on 4 vCPUs (Intel Xeon Platinum 8488C).", "pydefect, finite-size charge corrections, 33 runs: 2 to 3 s each on 4 vCPUs, summing to 71 s.", "Its runs, timed or not, include those on the perfect crystal, and the semilocal search for the defect's structures."]}}